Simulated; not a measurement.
{"formula": "CaPtAs", "space_group": "I4_1md", "property": "relaxed structure and formation energy", "method": {"name": "r²SCAN", "program": "our DFT code", "known_error": "On compounds other than oxides and halides in our tests, it missed measured formation enthalpies by 0.06 eV per atom and volumes by 1.6% on average. Its competing phases and elements may have used any of our builds. Put on one zero, their energies agreed within 0.13 meV per atom in nine of ten, but about one magnetic run in fifty ended in another state."}, "notes": ["A learned potential took the relaxation's first steps, and DFT finished it. No distortion of lower symmetry was looked for, except any that an order of spins or orbitals brings, so the crystal may be unstable against one.", "The values with spin–orbit coupling rest on a further run, with no atom moved. All the others leave it out. In our tests on six compounds, our DFT code and VASP differed by 0.01 eV per atom on average in the coupling's effect on the formation energy.", "The hull is built from a list of measured and predicted phases of these elements, in the same method. Most of those were relaxed by a learned potential and then loosely by DFT, which in a few left the potential's cell as it was.", "In our tests the cohesive energies of 22 transition metals missed by 0.4 eV per atom on average, and a compound carries its elements' errors in proportion.", "The states at the Fermi level are averaged over about 0.1 eV.", "A label such as Ca1 counts that element's sites, in the structure's order.", "The formation energy is relative to fcc Ca, fcc Pt and black As (not its usual form).", "The relaxed crystal is itself among the listed phases, one from the Materials Project."], "structure": {"cell": {"a": 4.193, "c": 43.923}, "sites": [["Ca", "4a", 0, 0, 0], ["Ca", "4a", 0, 0, 0.1663], ["Ca", "4a", 0, 0, 0.3328], ["Pt", "4a", 0, 0, 0.5276], ["Pt", "4a", 0, 0, 0.6936], ["Pt", "4a", 0, 0, 0.8613], ["As", "4a", 0, 0, 0.4721], ["As", "4a", 0, 0, 0.6385], ["As", "4a", 0, 0, 0.8057]], "relaxed_in": "r²SCAN", "before_relaxation": {"source": "a calculated one from the Materials Project", "space_group": "I4_1md", "cell": {"a": 4.191, "c": 44.039}, "sites": [["Ca", "4a", 0, 0, 0], ["Ca", "4a", 0, 0, 0.1663], ["Ca", "4a", 0, 0, 0.333], ["Pt", "4a", 0, 0, 0.5275], ["Pt", "4a", 0, 0, 0.6937], ["Pt", "4a", 0, 0, 0.8611], ["As", "4a", 0, 0, 0.4722], ["As", "4a", 0, 0, 0.6387], ["As", "4a", 0, 0, 0.8057]]}}, "values": {"formation_energy_eV_per_atom": -1.146, "energy_above_hull_meV_per_atom": 7, "cohesive_energy_eV_per_atom": 4.69, "band_gap_eV": 0.0, "states_at_fermi_level_per_eV_per_atom": 0.35, "unenhanced_sommerfeld_coefficient_mJ_per_K2_per_mol_of_atoms": 0.83, "density_g_per_cm3": 8.0, "volume_Å3_per_atom": 21.45, "magnetic_order": "none", "formation_energy_with_spin_orbit_eV_per_atom": -1.124, "band_gap_with_spin_orbit_eV": 0.0, "states_at_fermi_level_with_spin_orbit_per_eV_per_atom": 0.37, "dimensions_of_bonding": 3, "is_polar": true, "nearest_neighbours_Å": {"Pt–As": 2.41, "Ca–As": 3.19}, "neighbours": {"Ca1, Ca2 and Ca3": "6 Pt at 3.20 to 3.24 Å and 6 As at 3.19 to 3.22 Å [CaAs₆ trigonal prism]", "Pt1, Pt2 and Pt3": "3 As at 2.41 to 2.44 Å and 6 Ca at 3.20 to 3.24 Å [PtAs₃ trigonal plane]", "As1, As2 and As3": "3 Pt at 2.41 to 2.44 Å and 6 Ca at 3.19 to 3.22 Å"}, "lowest_mixture_of_other_formulas": [{"formula": "Ca3Pt2As3", "space_group": "Cmcm", "share_of_atoms": 0.711, "formation_energy_eV_per_atom": -1.152, "structure_is_from": "Alexandria"}, {"formula": "CaPt2", "space_group": "Fd-3m", "share_of_atoms": 0.167, "formation_energy_eV_per_atom": -1.024, "structure_is_from": "the Materials Project"}, {"formula": "CaPt4As6", "space_group": "C2/c", "share_of_atoms": 0.122, "formation_energy_eV_per_atom": -0.748, "structure_is_by_analogy": true}], "energy_above_that_mixture_meV_per_atom": -64}, "measured": ["The measured Debye temperature is 260 K, from the low-temperature heat capacity, on a single crystal (Xie et al., arXiv:1912.01993, 2019).", "The measured electron–phonon coupling is about 0.5, by McMillan's formula from the critical temperature, on a polycrystal (Xie et al., arXiv:1912.01993, 2019).", "The measured superconducting critical temperature is 1.47 K, by resistivity and heat capacity, on a polycrystal (Xie et al., arXiv:1912.01993, 2019).", "The measured Sommerfeld coefficient is 4 mJ/K² per mole of formula units, from the normal-state heat capacity, on a polycrystal and a single crystal (Xie et al., arXiv:1912.01993, 2019).", "Measured: Sommerfeld coefficient 1.33 mJ/(K² mol of atoms) (from the normal-state heat capacity, on a polycrystal and a single crystal)."], "notes_on_the_results": {"notes": ["Through its 6 As, each Ca shares faces with 2 Ca, edges with 6 Ca and 6 Pt, and corners with 12 Ca (Ca–As–Ca 135 to 136°) and 6 Pt. Through its 3 As, each Pt shares edges with 6 Ca, and corners with 6 Ca and 6 Pt (Pt–As–Pt 118 to 121°).", "The crystal lies 7 meV per atom above another structure of this formula, one from Alexandria in space group I4_1md too but with its atoms arranged differently. That structure has a formation energy of −1.153 eV per atom and 21.3 Å³ per atom, and is listed with 6 atoms in its primitive cell. On its own mesh of k-points, that structure's gap is zero in r²SCAN.", "No lower state came from starting with parallel spins."]}, "run_times": {"relaxation_and_ground_state": ["Our DFT code, r²SCAN single point, 4 runs (18 atoms): from 34 s to 79 s (both of those: 81 k-points, spin-polarised, light settings) on 4 vCPUs, summing to 3.7 min.", "Our DFT code, r²SCAN single point (18 atoms, 288 k-points): 15 s on 16 vCPUs (AMD EPYC).", "Our DFT code, r²SCAN relaxation (18 atoms, 121 k-points, 5 steps): 19 s on 16 vCPUs (AMD EPYC).", "Our DFT code, r²SCAN single point with band energies (18 atoms, 121 k-points, bands at 73 k-points): 36 s on 16 vCPUs (AMD EPYC).", "Our DFT code, r²SCAN single point with density of states (18 atoms, 49 k-points, 392-point k-mesh for the density of states): 18 s on 16 vCPUs (AMD EPYC).", "Our DFT code, r²SCAN+SOC single point with density of states (18 atoms, 49 k-points, 392-point k-mesh for the density of states): 69 s on 16 vCPUs (AMD EPYC).", "Together these used 57 vCPU-minutes."]}}